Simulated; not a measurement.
{"formula": "Na2ScF5", "space_group": "Cmcm", "property": "refractive index and optical absorption", "method": {"name": "r²SCAN by independent particles, moved to HSE06's gap, without excitons, local fields, phonons or spin–orbit coupling", "program": "dft", "known_error": "In our tests on 54 crystals with direct gaps over 1.2 eV, it missed the refractive index measured below the gap by 3% on average, while Abbe numbers were about a quarter too high, and absorption near the edge was often only half the measured."}, "notes": ["The onsets rest on HSE06's gap, which is too narrow in such halides, and leave out excitons, which lower a real edge and so take back part of that error. In our tests on five, that gap lay from 1.5 eV under the measured edge of absorption to 0.3 above it.", "The remaining notes are on the crystal's structure and ground state.", "The gap of a halide in r²SCAN is typically 25 to 35% too narrow, by our tests."], "values": {"refractive_index_at_long_wavelengths": 1.36, "electronic_permittivity": 1.85, "refractive_index_at_589_nm": 1.37, "refractive_index_at_589_nm_by_polarisation": {"along a": 1.35, "along b": 1.37, "along c": 1.38}, "birefringence_at_long_wavelengths": 0.034, "birefringence_at_589_nm": 0.035, "abbe_number": 78, "onset_of_direct_absorption_at_1_per_μm_eV": 9.09, "onset_above_band_gap_eV": 0.31, "onset_of_direct_absorption_at_10_per_μm_eV": 9.18, "direct_absorption_at_589_nm_per_μm": 0, "efficiency_of_an_ideal_solar_cell_0.5_μm_thick_by_direct_absorption_percent": 0.0}, "structure": {"cell": {"a": 4.063, "b": 11.255, "c": 10.888}, "sites": [["Na", "8f", 0, 0.14, 0.0602], ["Sc", "4c", 0, 0.8297, 0.25], ["F", "4c", 0, 0.2989, 0.25], ["F", "8f", 0, 0.0457, 0.6234], ["F", "8f", 0, 0.2853, 0.6051]], "relaxed_in": "r²SCAN", "starting_structure": "a calculated one from the Alexandria database"}, "ground_state": {"method": "r²SCAN", "program": "dft", "energy_above_hull_meV_per_atom": 29, "magnetic_order": "none"}, "notes_on_the_results": {"notes": ["Every transition is moved up by 1.41 eV, which makes the least direct gap 8.78 eV, as in HSE06. That is also its band gap.", "The transition across r²SCAN's least direct gap, at Γ, is forbidden or nearly so: its Kane energy 2|p|²/m is under 0.01 eV. The first transition at that point whose mean Kane energy is 1 eV or more lies 0.38 eV higher.", "Direct absorption that is under 1 per μm, but can still matter in a thick piece, begins at the least direct gap of 8.78 eV.", "Some polarisation reaches 1 per μm at 8.96 eV, and at 9.18 eV all of them do, a spread of 0.21 eV. By axis, it is first reached at 9.18 eV along a, 9.09 eV along b and 8.96 eV along c.", "Up to 16 eV, the mean ε₂, smoothed by 0.1 eV, has peaks of 2.8 at 9.7 eV, 1.5 at 10.9 eV and 2.3 at 11.8 eV."]}, "run_times": {"this_property": ["HSE06 single point with band energies (16 atoms, 24 k-points, bands at 3 k-points): 15 s on 16 vCPUs (Intel Xeon).", "r²SCAN single point with independent-particle optics (16 atoms, 80 k-points, 40-point k-mesh for the optics, 134 bands, k·p interpolation between the k-points): 1.9 min on 4 vCPUs (Intel Xeon).", "r²SCAN single point with independent-particle optics (16 atoms, 80 k-points, 1 k-point for the optics, 49 empty bands): 24 s on 4 vCPUs (Intel Xeon).", "Together these used 13 vCPU-minutes."]}}